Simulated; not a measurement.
{"formula": "MgZn3O4", "space_group": "Pmn2_1", "property": "point defect", "of": {"defect": "Tm on Zn's site", "site": ["Zn", "4b", 0.2499, 0.3342, 0.5]}, "method": {"name": "r²SCAN supercell at one k-point, searched from several starting structures in PBEsol, corrected for its size, and set against HSE06's band edges, with the 4f electrons of Tm held in the core, as many as Tm³⁺ has", "program": "VASP 6.6.1, with our DFT code for the band edges and the permittivity, and pydefect 0.10.1 for the correction", "known_error": "This sort of defect wasn't checked systematically, but donors' levels deeper than 0.1 eV were 0.4 eV from measured ones on average, and anion vacancies' 0.6 eV; any level at which the 4f shell of Tm gains or loses an electron is missing, and so is any charge that needs one; formation energies were 0.5 eV off for Schottky and Frenkel pairs, nearly all in halides, and a like calculation of neutral oxygen vacancies was 0.8 eV off."}, "notes": ["Charges from +1 to −1 were calculated, in a supercell of 64 atoms whose images lie 10.0 Å apart. There, at one mean-value k-point, away from Γ, VASP relaxed nine defect structures with PBEsol, and then, with r²SCAN, the best at each charge that the defect held. A relaxation stops, often at its first step in the second functional, once it is predicted to gain under 4 meV more in the first or 8 meV in the second, and that gain is counted. One that runs out of steps may have up to 50 meV left. The size correction (after Kumagai and Oba) uses a static permittivity of 7.6 to 8.5 by axis. Of two sites it is on the one that is lowest at a charge of +1, by 0.02 eV in PBEsol. Its other charges were started only there, and on another site its levels may differ.", "The remaining notes are on the crystal's structure and ground state.", "The gap of an oxide of Zn, Cd, In or tetravalent Sn in r²SCAN is often half the real one."], "caution": "Some of these results are doubtful; see the notes after them.", "structure": {"cell": {"a": 6.486, "b": 5.617, "c": 5.187}, "sites": [["Mg", "2a", 0, 0.1659, 0], ["Zn", "2a", 0, 0.8307, 0.4997], ["Zn", "4b", 0.2499, 0.3342, 0.5], ["O", "2a", 0, 0.1657, 0.6195], ["O", "2a", 0, 0.8339, 0.1175], ["O", "4b", 0.2487, 0.3326, 0.1178]], "relaxed_in": "r²SCAN", "starting_structure": "a calculated one from the Alexandria database"}, "values": {"host_band_gap_eV": 3.2, "stable_charges": [1, 0], "transition_levels": [{"charges": "+1/0", "above_valence_band_eV": 3.15, "below_conduction_band_eV": 0.06, "kind": "shallow donor"}], "formation_energy_with_fermi_level_at_valence_band_top_eV": {"+1": -1.69, "0": 1.45}, "formation_energy_with_fermi_level_in_mid_gap_eV": -0.09, "growth_for_these_energies": {"favours_the_defect": "most", "chemical_potentials_from_elements_at_0_K_eV": {"Tm": -5.13, "Zn": 0.0}, "in_equilibrium_with": ["the phases into which the crystal would decompose, in its place", "elemental Zn", "solid MgO from the Materials Project", "solid Tm₂O₃ from the Materials Project"]}}, "ground_state": {"method": "r²SCAN", "program": "our DFT code", "energy_above_hull_meV_per_atom": 24, "magnetic_order": "none"}, "notes_on_the_results": {"notes": ["Aligned by the mean electrostatic potential, HSE06's valence-band top lies 0.92 eV below r²SCAN's, and its conduction-band bottom 0.34 eV above r²SCAN's, whose gap is 1.95 eV with the supercell's settings. Unless it is said below, a deep level stays put while those edges move, so its depth changes by that edge's shift.", "The level (+1/0) is shallow: no deeper state of its electron was found by a search that began in PBEsol, and a hydrogen-like model with a calculated band mass of 0.27 free-electron masses binds it by roughly 0.058 eV.", "At a charge of +1, it has 4 O at 2.10 Å, where Zn had 4 O at 1.98 Å.", "These energies put the crystal 24 meV per atom above its competing phases of other formulas, which is within the functional's error, so it is taken as level with them, which narrows the chemical potentials' range or fixes them.", "The 4f electrons of Tm are held in the core, so any band edge, level or trapping that they would bring is left out. At a charge of −1 the extra electrons spread widely from each of the search's usual starting structures that settled in PBEsol, whose conduction band lies too low. So four distorted starting structures were relaxed again at a k-point where that band lies 1.08 eV higher. None gave a settled structure with those electrons localised in the gap. A DX centre isn't ruled out.", "O₂ is taken as no richer than at 1000 K and 1 bar, and all else is at 0 K. With the Fermi level less than 1.69 eV above the valence-band top its energy is below zero, so it would form until it had pushed the Fermi level back.", "Only the nearest neighbours are listed, so longer bonds may be left out. HSE06 often makes so wide a gap too narrow, by a few tenths of an eV or, in the widest, by over 2 eV, so levels may lie further from one edge or both than is given, and one just inside the true gap may be missed. The edges' error also passes into the formation energies of charged states, and of those with a shallow or localised carrier."]}, "run_times": {"this_property": ["Our DFT code, r²SCAN single point (16 atoms, 48 k-points): 11 s on 4 vCPUs (AMD EPYC).", "Our DFT code, HSE06 single point with band energies (16 atoms, 54 k-points, bands at 1 k-point): 48 s on 16 vCPUs (AMD EPYC).", "Our DFT code, r²SCAN single point with band energies (16 atoms, 108 k-points, bands at 4 k-points): 14 s on 4 vCPUs (AMD EPYC).", "Our DFT code, r²SCAN DFPT Γ-point phonons, permittivity and Born charges with their ground state (16 atoms, 96 k-points, further k-points of its own for the field's response): 77 s on 16 vCPUs (AMD EPYC).", "pydefect, finite-size charge corrections, 8 runs: 2 to 3 s each on 4 vCPUs (AMD EPYC), summing to 17 s.", "Its runs, timed or not, include those on the perfect crystal, and any on an element, but not those behind its hull of competing phases."]}}